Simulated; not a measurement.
{"formula": "CuAuO2", "space_group": "R-3m", "property": "relaxed structure and formation energy", "method": {"name": "r²SCAN", "program": "dft", "known_error": "On oxides and halides in our tests, it missed measured formation enthalpies by 0.07 eV per atom and volumes by 1% on average. Its competing phases and elements may have used any of our builds. Put on one zero, their energies agreed within 0.13 meV per atom in nine of ten, but about one magnetic run in fifty ended in another state."}, "notes": ["A learned potential took the relaxation's first steps, and DFT finished it. No distortion of lower symmetry was looked for, except any that an order of spins or orbitals brings, so the crystal may be unstable against one.", "The values with spin–orbit coupling rest on a further run, with no atom moved and the spins started along c. All the others leave it out.", "The hull is built from a list of measured and predicted phases of these elements, in the same method. Most of those were relaxed by a learned potential and then loosely by DFT, which in a few left the potential's cell as it was.", "In our tests the cohesive energies of 22 transition metals missed by 0.4 eV per atom on average, and a compound carries its elements' errors in proportion.", "The states at the Fermi level are averaged over about 0.1 eV.", "The formation energy is relative to fcc Cu, fcc Au and O₂ molecules.", "The relaxed crystal is itself among the listed phases, one from the Materials Project.", "r²SCAN binds monovalent Cu in oxides too weakly against divalent Cu and the metal, by about 0.1 eV for each Cu atom in our test against measurement. So it makes Cu₂O unstable against CuO and Cu, though the real one is stable.", "Without a U, r²SCAN can turn an insulating oxide or halide with moments into a metal.", "r²SCAN can give a metal moments that are too large, or that the real one lacks, and can choose the wrong order."], "caution": "Some of these results are doubtful; see the notes after them.", "values": {"formation_energy_eV_per_atom": -0.487, "energy_above_hull_meV_per_atom": 0, "cohesive_energy_eV_per_atom": 3.74, "band_gap_eV": 0.0, "states_at_fermi_level_per_eV_per_atom": 0.18, "unenhanced_sommerfeld_coefficient_mJ_per_K2_per_mol_of_atoms": 0.43, "density_g_per_cm3": 10.37, "volume_Å3_per_atom": 11.71, "magnetic_order": "antiferromagnetic", "kind_of_order_is_decided_in_this_method": false, "net_moment_μB_per_formula_unit": 0.0, "formation_energy_with_spin_orbit_eV_per_atom": -0.493, "band_gap_with_spin_orbit_eV": 0.0, "states_at_fermi_level_with_spin_orbit_per_eV_per_atom": 0.2, "dimensions_of_bonding": 3, "is_polar": false, "nearest_neighbours_Å": {"Cu–O": 2.0, "Au–O": 2.02}, "neighbours": {"Cu": "6 O at 2.00 Å [CuO₆ octahedron, angles 83 to 97°]", "Au": "2 O at 2.02 Å (180° apart) and 6 Au at 2.99 Å", "O": "3 Cu at 2.00 Å and 1 Au at 2.02 Å"}, "shortest_distances_of_other_pairs_Å": {"Cu–Cu": 2.99, "Cu–Au": 3.49}, "lowest_mixture_of_other_formulas": [{"formula": "CuO", "space_group": "C2/c", "share_of_atoms": 0.5, "formation_energy_eV_per_atom": -0.771, "structure_is_from": "the Materials Project"}, {"formula": "Au2O3", "space_group": "Fdd2", "share_of_atoms": 0.417, "formation_energy_eV_per_atom": -0.144, "structure_is_from": "the Materials Project"}, {"formula": "Au", "share_of_atoms": 0.083}], "energy_above_that_mixture_meV_per_atom": -42}, "structure": {"cell": {"a": 2.987, "c": 18.194}, "sites": [["Cu", "3a", 0, 0, 0], ["Au", "3b", 0, 0, 0.5], ["O", "6c", 0, 0, 0.3889]], "relaxed_in": "r²SCAN", "before_relaxation": {"source": "a calculated one from the Alexandria database", "space_group": "R-3m", "cell": {"a": 3.035, "c": 18.401}, "sites": [["Cu", "3a", 0, 0, 0], ["Au", "3b", 0, 0, 0.5], ["O", "6c", 0, 0, 0.3889]]}}, "notes_on_the_results": {"notes": ["Through its 6 O, Cu shares edges with 6 Cu. That count leaves out Au.", "Another structure of this formula, one built by analogy with a form of AgCuO₂, in space group P6_3/mmc, lies 1 meV per atom below the crystal, which counts as a tie, and has nearly the same volume.", "The magnetic order is undecided, since the lowest states are too close to rank with confidence.", "A non-collinear magnetic order, of which none was calculated, is likely to be lower.", "In its magnetic order, a distortion strains the crystal by up to 0.2%, which is averaged out in the structure that is given.", "It has no gap, as the valence and conduction bands overlap, by at least 0.36 eV.", "With spin–orbit coupling it has no gap, as the valence and conduction bands overlap by at least 0.41 eV. Without it there is none, as they overlap by at least 0.36 eV. The two overlaps come from different k-points, so a change in them needn't all be the coupling's."]}, "run_times": {"relaxation_and_ground_state": ["The learned potential PET-MAD, first guess at the structure, which DFT may not use (4 atoms): 17 s on 4 vCPUs (AMD EPYC).", "r²SCAN single point, 10 runs: from 4 s (4 atoms, 400 k-points, spin-polarised, light settings) to 13 s (16 atoms, 100 k-points, spin-polarised, light settings) on 4 vCPUs (AMD EPYC), summing to 73 s.", "r²SCAN single point, 8 runs (spin-polarised): from 7 s (16 atoms, 100 k-points, light settings) to 94 s (16 atoms, 1,568 k-points) on 16 vCPUs (AMD EPYC), summing to 3.2 min.", "r²SCAN relaxation (4 atoms, 800 k-points, spin-polarised, 6 steps): 15 s on 4 vCPUs (AMD EPYC).", "r²SCAN relaxation, 4 runs (spin-polarised, 5 steps): from 19 s (4 atoms, 5,324 k-points) to 28 s (16 atoms, 225 k-points) on 16 vCPUs (AMD EPYC), summing to 92 s.", "r²SCAN single point with band energies, 2 runs (16 atoms, 1,568 k-points, spin-polarised): 66 s (bands at 32 k-points) and 1.9 min (bands at 389 k-points) on 16 vCPUs (AMD EPYC).", "r²SCAN single point with density of states (16 atoms, 135 k-points, 1,080-point k-mesh for the density of states, spin-polarised): 22 s on 16 vCPUs (AMD EPYC).", "r²SCAN+SOC single point with density of states (16 atoms, 135 k-points, 1,080-point k-mesh for the density of states): 1.8 min on 16 vCPUs (AMD EPYC).", "r²SCAN+SOC single point with band energies (16 atoms, 135 k-points, bands at 11 k-points): 28 s on 16 vCPUs (AMD EPYC).", "Together these used 2.9 vCPU-hours."]}}